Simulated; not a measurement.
{"formula": "Cs2Mo5O16", "space_group": "C2/c", "property": "Bader charges", "method": {"name": "r²SCAN, with Bader's analysis of the density", "program": "our DFT code", "known_error": "In our tests on over 100 crystals, our DFT code's and VASP's mean charges of an element differed by 0.01 e in the median, and by about 0.3 e at most, in perchlorates, where our DFT code's match a calculation with all the electrons."}, "notes": ["Sites are numbered by element in the order of the structure's list, and are given only where an element's atoms differ by 0.05 e or more.", "A Bader charge is not an oxidation state: in a salt it's usually smaller, and in an alloy it also counts how the atoms share the space.", "Our own script averages the atoms' charges, and gives any maximum of the density on a bond between two like atoms of a non-metal or metalloid to those atoms.", "The remaining notes are on the crystal's structure and ground state.", "In a wide-gap oxide of Ti, V, Nb, Ta, Mo or W, the gap in r²SCAN is typically 0 to 15% below the measured edge of absorption, by our tests."], "structure": {"cell": {"a": 21.689, "b": 5.542, "c": 14.365, "beta": 122.17}, "sites": [["Cs", "8f", 0.2206, 0.1593, 0.3351], ["Mo", "4e", 0, 0.1373, 0.25], ["Mo", "8f", 0.062, 0.3303, 0.6086], ["Mo", "8f", 0.1083, 0.2154, 0.9642], ["O", "8f", 0.0096, 0.1802, 0.6598], ["O", "8f", 0.0287, 0.3271, 0.1857], ["O", "8f", 0.0565, 0.3935, 0.02], ["O", "8f", 0.071, 0.1046, 0.5351], ["O", "8f", 0.0964, 0.0357, 0.3653], ["O", "8f", 0.1341, 0.4515, 0.9171], ["O", "8f", 0.149, 0.3639, 0.7199], ["O", "8f", 0.1884, 0.146, 0.0852]], "relaxed_in": "r²SCAN", "starting_structure": "a measured one from the Crystallography Open Database"}, "values": {"mean_charges_e": {"Cs": 0.93, "Mo": 2.79, "O": -0.99}, "charges_of_unlike_sites_e": {"O1": -1.12, "O2": -0.91, "O3": -1.16, "O4": -0.92, "O5": -1.07, "O6": -0.86, "O7": -0.92, "O8": -0.93}, "mean_basin_volumes_Å3": {"Cs": 36.5, "Mo": 9.4, "O": 15.3}}, "ground_state": {"method": "r²SCAN", "program": "our DFT code", "energy_above_hull_meV_per_atom": 0, "magnetic_order": "none"}, "run_times": {"this_property": ["Our DFT code, r²SCAN single point with Bader charges (46 atoms, 60 k-points): 42 s on 16 vCPUs (AMD EPYC)."]}}